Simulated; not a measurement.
{"material": "amorphous Si₉₀La₁₀ oxide", "family": "silicate glasses and oxynitrides", "design": {"base": "Si", "second": "La", "second_percent": 10, "third": null, "third_percent": 0, "fourth": null, "fourth_percent": 0, "nitrogen": 0}, "nominal_atomic_percent": {"La": 3.39, "O": 66.1, "Si": 30.51}, "method": "One cell of this glass, which learned potentials quenched from the melt and DFT then relaxed. One cell's values scatter about the glass's. Springs kept the hot anions from pairing. So fast a quench leaves more disorder than a real glass has, and the composition may really crystallise or unmix. VASP then calculated the cells in r²SCAN+rVV10 at one k-point, without spin. A cell counts as relaxed if no force is over 0.15 eV/Å. A learned potential proposes how the ions follow a strain or a field, and directions in which it slides are pinned. That can leave one cell's modulus a fifth too high. The moduli are Voigt's averages, an upper bound. Neighbours are counted within 1.32 times the cation's usual distance to its three nearest anions, and their means are over the cations. The mean bond length averages each kind of bond's median. The formation energy is from the elements' crystals and molecules, whose runs had their own cutoff and k-meshes, with no correction. The electrons' responses are plain r²SCAN's. The spectrum is of independent electrons on a finer mesh, with the empty bands raised by HSE06's shift. Tauc's line is fitted where α is 30,000 to 200,000 per cm, and no gap is given where it ends well below the cells' lowest transitions. The index is at 633 nm, from ε∞ in a finite field, with that spectrum's dispersion.", "check_against_measurements": {"summary": "Against measurements on dense films and bulk glasses of oxides and oxynitrides, this method's mean error, and its root-mean-square error in a change, were: density 1% low and 5% (45 cases); Young's modulus 18% low and 21% (29 cases); index 1% high and 3% (34 cases); dielectric constant κ 3% low and 37% (76 cases); Tauc gap 13% low and 23% (31 cases, and 1 with no value). Over amorphous materials of all sorts, they were 1% high and 2% for 50 bond lengths, and 1% high and 13% for 53 coordination numbers. No formation energy or thermal conductivity was compared.", "properties": {"density": {"bar": "met", "least_change_taken_as_resolved": "12%"}, "Young's modulus": {"bar": "missed, with an error in a change of 21% (23% among films), against a bar of 11% and 64% for predicting no change", "least_change_taken_as_resolved": "26%"}, "refractive index": {"bar": "missed, with an error in a change of 4.1% among films, against a bar of 3.5% and 19% for predicting no change", "least_change_taken_as_resolved": "7%"}, "dielectric constant κ": {"bar": "missed, with an error in a change of 37% (45% among films), against a bar of 15% and 90% for predicting no change", "least_change_taken_as_resolved": "57%"}, "Tauc gap": {"bar": "missed, with an error in a change of 23%, against a bar of 9% and 39% for predicting no change", "least_change_taken_as_resolved": "26%"}, "mean bond length": {"bar": "missed, with an error in a change of 2.7% among films, against a bar of 2% and 22% for predicting no change", "least_change_taken_as_resolved": "4%"}, "mean coordination number": {"bar": "missed, with an error in a change of 13% (15% among films), against a bar of 10% and 69% for predicting no change", "least_change_taken_as_resolved": "17%"}}}, "atoms_in_the_cell": {"La": 4, "O": 66, "Si": 30}, "density_g_per_cm3": 2.861, "youngs_modulus_gpa": 68.898, "mean_coordination": 4.235, "mean_bond_length_angstrom": 1.774, "formation_energy_ev_per_atom": -3.041, "static_dielectric_constant": 6.027, "refractive_index": 1.56, "tauc_gap_ev": 6.424, "bulk_modulus_gpa": 44.383, "shear_modulus_gpa": 27.753, "electronic_dielectric_constant": 2.404, "hse06_gap_between_levels_at_gamma_ev": 5.994, "failures": [], "structure_from_the_learned_potential": {"cubic_cell_side_angstrom": 11.283, "positions_angstrom": {"La": [[1.715, 4.208, 4.899], [2.949, 1.121, 2.841], [5.017, 1.702, 11.129], [10.781, 10.464, 3.742]], "O": [[1.14, 6.214, 9.133], [5.106, 1.746, 2.443], [3.585, 10.507, 7.52], [8.59, 10.284, 0.484], [8.993, 7.704, 0.522], [10.962, 2.074, 9.307], [8.697, 6.705, 3.945], [1.782, 9.875, 0.078], [7.152, 1.001, 1.233], [7.622, 5.754, 10.941], [0.006, 8.329, 10.179], [7.349, 7.604, 6.884], [10.667, 9.261, 1.874], [0.815, 2.655, 7.091], [10.547, 5.406, 2.55], [6.225, 9.722, 5.891], [7.63, 0.966, 6.385], [3.784, 10.896, 1.364], [0.742, 6.484, 0.604], [5.739, 0.575, 7.972], [2.876, 2.39, 0.645], [4.399, 11.191, 10.009], [4.833, 7.484, 6.412], [3.676, 2.925, 4.474], [8.755, 9.829, 7.276], [1.358, 0.1, 6.451], [9.555, 0.604, 2.393], [5.45, 4.957, 0.752], [6.564, 10.982, 3.494], [1.794, 3.474, 9.628], [0.966, 7.754, 6.89], [10.055, 6.051, 10.112], [4.046, 8.582, 11.044], [9.2, 1.493, 11.128], [0.742, 1.904, 4.615], [2.139, 1.115, 8.709], [6.256, 4.246, 4.181], [7.524, 2.124, 3.59], [6.394, 7.722, 4.343], [5.629, 2.91, 6.332], [9.007, 4.187, 4.285], [2.923, 7.591, 4.604], [10.175, 0.715, 6.285], [1.76, 5.157, 2.931], [4.307, 9.775, 4.086], [1.282, 9.952, 8.698], [7.687, 4.29, 1.98], [4.19, 5.202, 5.185], [6.836, 6.764, 2.011], [5.123, 0.661, 5.381], [8.935, 0.66, 8.673], [3.029, 8.5, 2.101], [10.859, 10.937, 10.314], [2.647, 6.009, 6.838], [5.35, 9.072, 8.809], [4.919, 6.445, 9.81], [4.942, 3.65, 9.874], [10.575, 8.633, 5.03], [9.82, 7.349, 7.257], [8.287, 7.891, 9.277], [3.073, 5.006, 11.16], [1.853, 10.156, 3.734], [3.051, 7.88, 8.657], [10.893, 5.967, 5.198], [8.203, 8.911, 2.695], [0.805, 3.952, 0.811]], "Si": [[4.386, 7.971, 9.594], [7.537, 7.545, 3.218], [8.848, 0.182, 7.142], [7.64, 3.725, 3.508], [5.56, 10.552, 4.678], [0.213, 6.738, 10.375], [6.223, 8.108, 5.9], [0.403, 1.367, 6.088], [6.932, 5.442, 1.099], [8.703, 6.866, 10.475], [6.037, 1.33, 6.562], [2.95, 8.972, 3.646], [4.82, 10.631, 8.594], [3.678, 6.652, 5.706], [8.57, 8.246, 7.718], [9.815, 5.579, 3.976], [4.62, 5.026, 10.616], [10.882, 7.483, 6.046], [2.158, 3.661, 11.224], [0.69, 9.781, 10.199], [8.727, 0.521, 1.056], [3.202, 9.503, 0.8], [4.973, 3.731, 5.031], [0.685, 5.301, 1.734], [2.106, 11.02, 7.842], [9.186, 9.052, 1.359], [9.991, 0.933, 9.862], [1.914, 6.998, 7.957], [1.126, 2.369, 8.713], [6.556, 1.139, 2.743]]}}, "structure_relaxed_by_dft": {"cubic_cell_side_angstrom": 11.251, "positions_angstrom": {"La": [[1.707, 4.2, 4.902], [2.92, 1.125, 2.852], [4.977, 1.672, 11.1], [10.745, 10.431, 3.726]], "O": [[1.149, 6.203, 9.121], [5.08, 1.768, 2.447], [3.597, 10.456, 7.475], [8.553, 10.263, 0.462], [8.96, 7.673, 0.523], [10.95, 2.074, 9.268], [8.661, 6.693, 3.944], [1.808, 9.827, 0.061], [7.117, 1.0, 1.227], [7.598, 5.71, 10.912], [11.242, 8.319, 10.141], [7.337, 7.565, 6.851], [10.639, 9.247, 1.846], [0.815, 2.653, 7.043], [10.507, 5.41, 2.54], [6.215, 9.704, 5.889], [7.61, 0.956, 6.369], [3.789, 10.871, 1.375], [0.748, 6.504, 0.62], [5.722, 0.587, 7.972], [2.829, 2.387, 0.64], [4.339, 11.126, 9.976], [4.806, 7.481, 6.402], [3.653, 2.916, 4.493], [8.733, 9.79, 7.259], [1.377, 0.102, 6.402], [9.526, 0.613, 2.379], [5.429, 4.905, 0.757], [6.514, 10.941, 3.473], [1.804, 3.491, 9.574], [0.982, 7.753, 6.88], [10.035, 6.021, 10.095], [4.09, 8.55, 11.032], [9.179, 1.516, 11.097], [0.74, 1.891, 4.568], [2.157, 1.124, 8.649], [6.24, 4.238, 4.166], [7.497, 2.102, 3.599], [6.357, 7.712, 4.325], [5.618, 2.921, 6.331], [8.989, 4.176, 4.29], [2.881, 7.569, 4.595], [10.158, 0.698, 6.266], [1.748, 5.104, 2.91], [4.276, 9.738, 4.109], [1.277, 9.938, 8.66], [7.682, 4.253, 1.975], [4.183, 5.2, 5.168], [6.809, 6.726, 2.004], [5.103, 0.671, 5.377], [8.918, 0.648, 8.657], [3.036, 8.464, 2.094], [10.853, 10.93, 10.32], [2.643, 5.987, 6.833], [5.378, 9.039, 8.787], [4.924, 6.409, 9.785], [4.887, 3.615, 9.847], [10.537, 8.612, 5.025], [9.808, 7.313, 7.251], [8.256, 7.852, 9.255], [3.052, 5.013, 11.143], [1.839, 10.135, 3.704], [3.061, 7.869, 8.653], [10.877, 5.961, 5.184], [8.171, 8.893, 2.676], [0.755, 3.97, 0.757]], "Si": [[4.409, 7.942, 9.577], [7.501, 7.527, 3.204], [8.827, 0.172, 7.126], [7.629, 3.702, 3.509], [5.529, 10.525, 4.679], [0.215, 6.731, 10.356], [6.202, 8.09, 5.886], [0.409, 1.359, 6.049], [6.909, 5.397, 1.1], [8.676, 6.826, 10.45], [6.023, 1.339, 6.556], [2.932, 8.942, 3.634], [4.815, 10.587, 8.569], [3.658, 6.642, 5.691], [8.549, 8.207, 7.699], [9.785, 5.573, 3.971], [4.596, 4.999, 10.592], [10.867, 7.464, 6.038], [2.132, 3.669, 11.179], [0.697, 9.761, 10.168], [8.694, 0.532, 1.042], [3.222, 9.47, 0.798], [4.96, 3.732, 5.024], [0.672, 5.293, 1.72], [2.121, 10.986, 7.798], [9.153, 9.031, 1.34], [9.978, 0.943, 9.838], [1.923, 6.988, 7.95], [1.142, 2.375, 8.666], [6.52, 1.138, 2.739]]}}, "run_times": ["melt and quench on the learned potential PET-MAD-S 1.6 (with VASP's single points, to correct its pressure), 4 runs (98 to 103 atoms): 4,999 to 6,422 s each on 4 vCPUs (AMD EPYC, Intel Xeon).", "r²SCAN+rVV10 relaxation in VASP, 6 runs (98 to 103 atoms): 301 to 1,398 s each on 16 vCPUs (AMD EPYC, Intel Xeon).", "r²SCAN response to a field in VASP, 4 runs (98 to 100 atoms): 1,085 to 1,617 s each on 16 vCPUs (AMD EPYC, Intel Xeon).", "r²SCAN+rVV10 force constants in VASP, 4 runs (98 to 100 atoms): 487 to 1,025 s each on 16 vCPUs (AMD EPYC, Intel Xeon).", "r²SCAN+rVV10 elastic constants in VASP, 6 runs (98 to 103 atoms): 761 to 1,522 s each on 16 vCPUs (AMD EPYC, Intel Xeon).", "HSE06 levels in VASP, 4 runs (98 to 100 atoms): 157 to 402 s each on 16 vCPUs (AMD EPYC, Intel Xeon).", "r²SCAN optical spectrum in VASP, 4 runs (98 to 100 atoms): 435 to 817 s each on 16 vCPUs (AMD EPYC, Intel Xeon).", "melt and quench on the learned potential PET-MAD-S 1.6, 2 runs (98 to 100 atoms): 2,945 to 3,205 s each on 4 vCPUs (Intel Xeon)."]}